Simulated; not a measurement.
{"formula": "Nb3NiB7", "space_group": "Cmcm", "property": "orbital make-up of the electronic states", "method": {"name": "r²SCAN, with Löwdin's projections of the states", "program": "our DFT code", "known_error": "In our tests on 61 crystals, our DFT code and VASP agreed within 0.05 eV on a centre and 1 point on a share nine times in ten, but another choice of orbitals often changes a share by 10 to 60% of itself, and typically moves a centre by 0.1 eV, or by 0.3 for an early metal's d and 0.7 for a metal's p."}, "notes": ["Our DFT code projects the states on free atoms' orbitals, made orthogonal by Löwdin's method, and our own script averages over energy, so counts and shares are approximate.", "A shell's centre is the mean energy of the middle 80% of its filled states, over all its element's atoms, and its marks are the means around their 10% and 90% points. Its count includes its share of the bonds, so a formally empty shell has one too.", "Energies are from the Fermi level, and states are counted down to −12 eV, or −17 for Nb 4d and B 2p. A shell may have gaps between its marks, so its centre is a mean and needn't be a level. Weight in a distant band can pull a mark far out, and the centre too.", "Densities of states are of both spins, and are converged to about 5%, except beside narrow peaks and in dips. Those at the Fermi level are averaged over about 0.1 eV, so beside a steep edge they take in its tail.", "The rest of the states lies in shells that aren't named, such as most elements' outer s, or in no orbital, as between the atoms. Most metals' empty p shells aren't projected on, so their neighbours' counts and shares take in part of that weight."], "structure": {"cell": {"a": 3.191, "b": 14.401, "c": 8.739}, "sites": [["Nb", "4c", 0, 0.2472, 0.25], ["Nb", "8f", 0, 0.1072, 0.5539], ["Ni", "4c", 0, 0.0489, 0.25], ["B", "4c", 0, 0.4306, 0.25], ["B", "8f", 0, 0.2723, 0.5321], ["B", "8f", 0, 0.367, 0.6506], ["B", "8f", 0, 0.4854, 0.5936]], "relaxed_in": "r²SCAN", "starting_structure": "a calculated one from the Alexandria database"}, "values": {"filled_shells": {"Nb 4d": {"electrons_per_atom": 4.1, "centre_eV": -4.25, "lower_mark_eV": -9.3, "upper_mark_eV": -0.9}, "Ni 3d": {"electrons_per_atom": 8.7, "centre_eV": -3.39, "lower_mark_eV": -5.8, "upper_mark_eV": -1.1}, "B 2p": {"electrons_per_atom": 2.5, "centre_eV": -6.0, "lower_mark_eV": -10.8, "upper_mark_eV": -2.5}}, "states_at_the_fermi_level_per_eV_per_atom": 0.33, "mean_states_per_eV_per_atom_in_ranges_from_the_fermi_level": {"−1.5 to 0 eV": 0.25, "−0.3 to 0 eV": 0.34, "0 to 0.3 eV": 0.36, "0 to 1.5 eV": 0.39}, "shares_at_the_fermi_level_percent": {"Nb 4d": 54, "B 2p": 24, "Ni 3d": 18, "the rest": 4}, "states_at_the_fermi_level_per_eV_per_atom_of_its_element": {"Nb 4d": 0.66, "Ni 3d": 0.66, "B 2p": 0.13}}, "ground_state": {"method": "r²SCAN", "program": "our DFT code", "energy_above_hull_meV_per_atom": 95, "magnetic_order": "none"}, "notes_on_the_results": {"notes": ["Within 1.5 eV of the Fermi level the density of states, per eV and atom and averaged over about 0.1 eV, is highest (0.48) at +1.35 eV. Within 1.5 eV of the Fermi level it is lowest (0.16) at −0.75 eV."]}, "run_times": {"this_property": ["Our DFT code, r²SCAN single point with density of states (22 atoms, 484 k-points, 3,528-point k-mesh for the density of states): 1.8 min on 16 vCPUs (Intel Xeon)."]}}